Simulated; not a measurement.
{"formula": "KY(TeO3)2", "space_group": "Pnma", "property": "relaxed structure and ground state", "method": {"name": "PBEsol", "program": "VASP 6.6.1", "in_general": "The crystal is relaxed with density functional theory in VASP, a plane-wave PAW code, using PBEsol, a GGA functional, with spin. DFT starts from a learned potential's guess (PET-MAD or PET-OMat) where that lies near the starting structure, and from the starting structure too where the guess goes far. A few collinear magnetic orders are tried wherever a moment survives, and the relaxation keeps the starting symmetry unless such an order lowers it. All this is at 0 K, for perfectly ordered crystals, without zero-point energy, spin–orbit coupling, a Hubbard U or long-range dispersion forces. VASP gives the energies, forces and stresses, and our own optimiser moves the atoms and the cell, with the stress corrected for the finite cutoff."}, "structure": {"cell": {"a": 13.419, "b": 6.031, "c": 8.437}, "sites": [["K", "4c", 0.1317, 0.25, 0.007], ["Y", "4c", 0.4121, 0.25, 0.7818], ["Te", "4c", 0.1937, 0.25, 0.5014], ["Te", "4c", 0.4161, 0.25, 0.2218], ["O", "4c", 0.3319, 0.25, 0.5456], ["O", "4c", 0.4814, 0.25, 0.0234], ["O", "8d", 0.0143, 0.5115, 0.8114], ["O", "8d", 0.1986, 0.0102, 0.3597]], "relaxed_in": "PBEsol", "starting_structure": "a measured one from the Crystallography Open Database", "before_relaxation": {"space_group": "Pnma", "cell": {"a": 13.563, "b": 5.991, "c": 8.56}, "sites": [["K", "4c", 0.1296, 0.25, 0.0043], ["Y", "4c", 0.409, 0.25, 0.7878], ["Te", "4c", 0.197, 0.25, 0.5042], ["Te", "4c", 0.4202, 0.25, 0.2213], ["O", "4c", 0.3311, 0.25, 0.5528], ["O", "4c", 0.4783, 0.25, 0.0248], ["O", "8d", 0.0104, 0.5127, 0.8066], ["O", "8d", 0.2007, 0.0116, 0.3676]]}}, "values": {"volume_Å3_per_atom": 17.07, "density_g_per_cm3": 4.66, "formation_energy_eV_per_atom": -1.932, "band_gap_eV": 2.87, "least_direct_gap_eV": 2.87, "magnetic_order": "none"}, "measured": ["Measured at 298 K: a = 13.563 Å, b = 5.991 Å and c = 8.560 Å (Kim et al., Inorganic Chemistry, 2014; COD 4341954). The relaxed volume is 1.8% smaller. In the measured cell, the relaxed fractional coordinates put every atom within 0.08 Å of its measured place."], "notes_on_the_results": {"notes": ["Relaxed KY(TeO₃)₂: space group Pnma, 40 atoms in the primitive cell, 17.07 Å³ per atom, 4.66 g/cm³", "Neighbours: K has 10 O at 2.77 to 3.43 Å [1 more O at 4.05 Å]. Y has 6 O (2 at 2.23, 1 at 2.24 and 3 at 2.26 Å) [YO₆ octahedron, angles 87 to 94°]. Te1 and Te2 have 3 O at 1.87 to 1.89 Å [TeO₃ trigonal pyramid]. O1 and O3 have 1 Te at 1.87 to 1.89 Å, 1 Y at 2.23 to 2.26 Å and 2 K at 2.77 to 3.07 Å. O2 has 1 Te at 1.89 Å and 1 Y at 2.24 Å. O4 has 1 Te at 1.88 Å, 1 Y at 2.26 Å and 2 K at 3.03 and 3.43 Å. The shortest K–Te distance is 3.69 Å and K–Y 3.82 Å.", "Formation energy: −1.932 eV per atom, from bcc K (space group Im-3m), hcp Y (space group P6_3/mmc), trigonal Te (space group P3_121) and O₂ molecules.", "Magnetism: no moments survive from a start with parallel spins.", "Band gap (PBEsol): 2.87 eV, direct, at Γ."]}, "run_times": {"this_calculation": ["The learned potential PET-MAD, first guess at the structure, which DFT may not use (40 atoms): 13 s on 4 vCPUs (AMD EPYC).", "VASP, PBEsol single point, 2 runs (40 atoms): 2.7 min (8 k-points, spin-polarised, light settings) and 4.4 min (36 k-points) on 32 vCPUs.", "The learned potential PET-OMat, finite-difference Hessian to precondition DFT's relaxation (40 atoms): 11 s on 4 vCPUs (Intel Xeon).", "VASP, PBEsol relaxation (40 atoms, 8 k-points, 6 steps): 7.5 min on 32 vCPUs (Intel Xeon).", "VASP, PBEsol single point with band energies (40 atoms, 18 k-points, bands at 87 k-points): 25 min on 32 vCPUs (AMD EPYC).", "Together these used 21 vCPU-hours."]}}